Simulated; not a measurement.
{"formula": "Mg2SiO4", "space_group": "Cmc2_1", "property": "Bader charges", "method": {"name": "r²SCAN, with Bader's analysis of the density", "program": "our DFT code", "known_error": "In our tests on over 100 crystals, our DFT code's and VASP's mean charges of an element differed by 0.01 e in the median, and by about 0.3 e at most, in perchlorates, where our DFT code's match a calculation with all the electrons."}, "notes": ["A Bader charge is not an oxidation state: in a salt it's usually smaller, and in an alloy it also counts how the atoms share the space.", "Our own script averages the atoms' charges, and gives any maximum of the density on a bond between two like atoms of a non-metal or metalloid to those atoms.", "The remaining notes are on the crystal's structure and ground state.", "The gap in r²SCAN is typically 20 to 30% too narrow, by our tests."], "values": {"mean_charges_e": {"Mg": 1.76, "Si": 3.3, "O": -1.7}, "mean_basin_volumes_Å3": {"Mg": 4.5, "Si": 2.6, "O": 12.3}}, "structure": {"cell": {"a": 2.765, "b": 9.376, "c": 9.366}, "sites": [["Mg", "4a", 0, 0.1091, 0], ["Mg", "4a", 0, 0.3613, 0.169], ["Si", "4a", 0, 0.373, 0.8143], ["O", "4a", 0, 0.0061, 0.253], ["O", "4a", 0, 0.2477, 0.361], ["O", "4a", 0, 0.2946, 0.642], ["O", "4a", 0, 0.4548, 0.9776]], "relaxed_in": "r²SCAN", "starting_structure": "a calculated one from the Materials Project"}, "ground_state": {"method": "r²SCAN", "program": "our DFT code", "energy_above_hull_meV_per_atom": 208, "magnetic_order": "none"}, "notes_on_the_results": {"notes": ["The remaining notes are on the crystal's structure and ground state.", "The crystal lies 208 meV per atom above another structure of this formula, a measured one (COD 9014297) in space group Pnma."]}, "run_times": {"this_property": ["Our DFT code, r²SCAN single point with Bader charges (14 atoms, 324 k-points): 26 s on 4 vCPUs (AMD EPYC)."]}}